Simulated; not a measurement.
{"formula": "C17H13BF4N2O3", "space_group": "P-1", "property": "electric field gradients and quadrupole couplings", "method": {"name": "r²SCAN+rVV10", "program": "dft", "known_error": "In our tests on 74 crystals, 83 quadrupole couplings of various elements lay typically 10% from the measured ones, and within 25% four times in five, though small ones can be far off."}, "notes": ["The gradients are for atoms at rest. Vzz is the tensor's principal value of largest size. A coupling is the size of eQVzz/h, for the isotope's tabulated quadrupole moment Q (Stone, IAEA, INDC(NDS)-0833, 2021). A site's number counts its element's sites in the structure's order.", "Our tests had no ²H, and no ¹⁴N in a molecule. Where water or a CH₃, NH₃ or NH₄ group turns, a measured coupling is an average, and can be far smaller."], "caution": "Some of these results are doubtful; see the notes after them.", "values": {"sites": {"C1": {"Vzz_1e21_V_per_m2": 4.29, "asymmetry": 0.07}, "C2": {"Vzz_1e21_V_per_m2": 2.79, "asymmetry": 0.82}, "C3": {"Vzz_1e21_V_per_m2": 3.18, "asymmetry": 0.29}, "C4": {"Vzz_1e21_V_per_m2": 2.82, "asymmetry": 0.38}, "C5": {"Vzz_1e21_V_per_m2": 3.79, "asymmetry": 0.05}, "C6": {"Vzz_1e21_V_per_m2": 4.36, "asymmetry": 0.28}, "C7": {"Vzz_1e21_V_per_m2": 0.4, "asymmetry": 0.73}, "C8": {"Vzz_1e21_V_per_m2": -2.07, "asymmetry": 0.79}, "C9": {"Vzz_1e21_V_per_m2": 4.53, "asymmetry": 0.11}, "C10": {"Vzz_1e21_V_per_m2": 3.96, "asymmetry": 0.27}, "C11": {"Vzz_1e21_V_per_m2": 3.28, "asymmetry": 0.29}, "C12": {"Vzz_1e21_V_per_m2": 2.92, "asymmetry": 0.3}, "C13": {"Vzz_1e21_V_per_m2": 3.82, "asymmetry": 0.11}, "C14": {"Vzz_1e21_V_per_m2": 3.5, "asymmetry": 0.28}, "C15": {"Vzz_1e21_V_per_m2": 2.94, "asymmetry": 0.3}, "C16": {"Vzz_1e21_V_per_m2": -3.66, "asymmetry": 0.79}, "C17": {"Vzz_1e21_V_per_m2": -3.22, "asymmetry": 0.11}, "H1": {"Vzz_1e21_V_per_m2": 2.79, "asymmetry": 0.09, "isotope": "2H", "quadrupole_coupling_size_MHz": 0.193, "highest_NQR_line_MHz": 0.149}, "H2": {"Vzz_1e21_V_per_m2": 2.69, "asymmetry": 0.06, "isotope": "2H", "quadrupole_coupling_size_MHz": 0.186, "highest_NQR_line_MHz": 0.143}, "H3": {"Vzz_1e21_V_per_m2": 2.83, "asymmetry": 0.08, "isotope": "2H", "quadrupole_coupling_size_MHz": 0.195, "highest_NQR_line_MHz": 0.15}, "H4": {"Vzz_1e21_V_per_m2": 2.83, "asymmetry": 0.06, "isotope": "2H", "quadrupole_coupling_size_MHz": 0.196, "highest_NQR_line_MHz": 0.15}, "H5": {"Vzz_1e21_V_per_m2": 2.8, "asymmetry": 0.08, "isotope": "2H", "quadrupole_coupling_size_MHz": 0.193, "highest_NQR_line_MHz": 0.149}, "H6": {"Vzz_1e21_V_per_m2": 2.77, "asymmetry": 0.05, "isotope": "2H", "quadrupole_coupling_size_MHz": 0.192, "highest_NQR_line_MHz": 0.146}, "H7": {"Vzz_1e21_V_per_m2": 2.67, "asymmetry": 0.09, "isotope": "2H", "quadrupole_coupling_size_MHz": 0.184, "highest_NQR_line_MHz": 0.142}, "H8": {"Vzz_1e21_V_per_m2": 2.69, "asymmetry": 0.09, "isotope": "2H", "quadrupole_coupling_size_MHz": 0.186, "highest_NQR_line_MHz": 0.144}, "H9": {"Vzz_1e21_V_per_m2": 2.58, "asymmetry": 0.09, "isotope": "2H", "quadrupole_coupling_size_MHz": 0.178, "highest_NQR_line_MHz": 0.138}, "H10": {"Vzz_1e21_V_per_m2": 2.77, "asymmetry": 0.08, "isotope": "2H", "quadrupole_coupling_size_MHz": 0.191, "highest_NQR_line_MHz": 0.147}, "H11": {"Vzz_1e21_V_per_m2": 2.79, "asymmetry": 0.08, "isotope": "2H", "quadrupole_coupling_size_MHz": 0.193, "highest_NQR_line_MHz": 0.149}, "H12": {"Vzz_1e21_V_per_m2": 2.73, "asymmetry": 0.07, "isotope": "2H", "quadrupole_coupling_size_MHz": 0.188, "highest_NQR_line_MHz": 0.145}, "H13": {"Vzz_1e21_V_per_m2": 2.79, "asymmetry": 0.04, "isotope": "2H", "quadrupole_coupling_size_MHz": 0.193, "highest_NQR_line_MHz": 0.146}, "B": {"Vzz_1e21_V_per_m2": 0.144, "asymmetry": 0.98, "isotope": "11B", "quadrupole_coupling_size_MHz": 0.141, "highest_NQR_line_MHz": 0.081}, "O1": {"Vzz_1e21_V_per_m2": -14.8, "asymmetry": 0.22, "isotope": "17O", "quadrupole_coupling_size_MHz": 9.19, "highest_NQR_line_MHz": 2.73}, "O2": {"Vzz_1e21_V_per_m2": -14.7, "asymmetry": 0.18, "isotope": "17O", "quadrupole_coupling_size_MHz": 9.12, "highest_NQR_line_MHz": 2.72}, "O3": {"Vzz_1e21_V_per_m2": 14.7, "asymmetry": 0.35, "isotope": "17O", "quadrupole_coupling_size_MHz": 9.1, "highest_NQR_line_MHz": 2.67}, "N1": {"Vzz_1e21_V_per_m2": -7.23, "asymmetry": 0.22, "isotope": "14N", "quadrupole_coupling_size_MHz": 3.57, "highest_NQR_line_MHz": 2.87}, "N2": {"Vzz_1e21_V_per_m2": -6.97, "asymmetry": 0.16, "isotope": "14N", "quadrupole_coupling_size_MHz": 3.44, "highest_NQR_line_MHz": 2.72}, "F1": {"Vzz_1e21_V_per_m2": 14.3, "asymmetry": 0.02}, "F2": {"Vzz_1e21_V_per_m2": 14.0, "asymmetry": 0.02}, "F3": {"Vzz_1e21_V_per_m2": 14.0, "asymmetry": 0.03}, "F4": {"Vzz_1e21_V_per_m2": 14.2, "asymmetry": 0.02}}}, "structure": {"cell": {"a": 7.75, "b": 7.66, "c": 14.394, "alpha": 92.75, "beta": 104.64, "gamma": 113.75}, "sites": [["C", "2i", 0.0098, 0.1542, 0.1136], ["C", "2i", 0.1441, 0.9295, 0.7549], ["C", "2i", 0.2327, 0.5135, 0.5174], ["C", "2i", 0.237, 0.015, 0.5489], ["C", "2i", 0.2494, 0.5178, 0.6151], ["C", "2i", 0.2786, 0.0619, 0.4641], ["C", "2i", 0.3173, 0.0578, 0.7321], ["C", "2i", 0.3314, 0.0793, 0.9279], ["C", "2i", 0.3327, 0.6496, 0.0282], ["C", "2i", 0.3373, 0.629, 0.3807], ["C", "2i", 0.3576, 0.1032, 0.6444], ["C", "2i", 0.3803, 0.6491, 0.4836], ["C", "2i", 0.4176, 0.6594, 0.6843], ["C", "2i", 0.434, 0.2082, 0.346], ["C", "2i", 0.4458, 0.2077, 0.4456], ["C", "2i", 0.4513, 0.7386, 0.3288], ["C", "2i", 0.4805, 0.1866, 0.8059], ["H", "2i", 0.0324, 0.7881, 0.9513], ["H", "2i", 0.0716, 0.0556, 0.097], ["H", "2i", 0.1151, 0.2709, 0.1726], ["H", "2i", 0.0958, 0.8967, 0.5433], ["H", "2i", 0.1041, 0.4051, 0.4628], ["H", "2i", 0.1335, 0.4127, 0.6391], ["H", "2i", 0.1647, 0.9736, 0.3981], ["H", "2i", 0.2008, 0.6238, 0.0495], ["H", "2i", 0.1973, 0.5126, 0.3378], ["H", "2i", 0.3027, 0.0995, 0.2931], ["H", "2i", 0.3207, 0.6952, 0.9576], ["H", "2i", 0.3571, 0.519, 0.0254], ["H", "2i", 0.43, 0.6626, 0.7611], ["B", "2i", 0.0789, 0.3578, 0.8176], ["O", "2i", 0.0085, 0.1836, 0.306], ["O", "2i", 0.3383, 0.0933, 0.0131], ["O", "2i", 0.3795, 0.6913, 0.2276], ["N", "2i", 0.1645, 0.9515, 0.8548], ["N", "2i", 0.4984, 0.1957, 0.8997], ["F", "2i", 0.0135, 0.2952, 0.897], ["F", "2i", 0.0344, 0.7879, 0.2653], ["F", "2i", 0.0608, 0.5276, 0.7988], ["F", "2i", 0.2781, 0.3931, 0.8366]], "relaxed_in": "r²SCAN+rVV10", "starting_structure": "a measured one from the Crystallography Open Database"}, "ground_state": {"method": "r²SCAN+rVV10", "program": "dft", "energy_above_hull_meV_per_atom": 220, "magnetic_order": "none"}, "notes_on_the_results": {"notes": ["By Löwdin's projections, B's p orbital along the axis of Vzz holds 0.51 electrons, and the two across it 0.52 each on average. These counts move charge from anions to cations, so they compare only between sites with like neighbours, and to about 0.03 electron. In our tests an imbalance of under 0.2 electron followed the gradient poorly.", "Where the asymmetry is near 1, Vzz's sign and axis say little.", "The remaining notes are on the crystal's structure and ground state.", "In our tests on crystals of molecules, so narrow a gap in r²SCAN+rVV10 was typically 25 to 40% narrower than HSE06's, which may itself be too narrow."]}, "run_times": {"this_property": ["r²SCAN+rVV10 single point with electric field gradients (80 atoms, 75 k-points): 52 s on 16 vCPUs (Intel Xeon).", "r²SCAN+rVV10 single point (80 atoms, 75 k-points): 1.7 min on 16 vCPUs (Intel Xeon).", "Together these used 41 vCPU-minutes."]}}